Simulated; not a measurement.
{"material": "A free film of rutile (P4₂/mnm) TiO2 with (001) faces, 7 layers of cations thick, at its crystal's own lattice, bare", "series": ["A free film of rutile (P4₂/mnm) TiO2 with (001) faces, at its crystal's own lattice, bare. What changes is the thickness.", "A free film of a compound in the phase rutile (P4₂/mnm) with (001) faces, 7 layers of cations thick, at its crystal's own lattice, bare. What changes is the compound."], "method": "Plane-wave PAW DFT in VASP 6.6.1, with static nuclei and a 600 eV cutoff, on a neutral periodic film of Ti7O14 with 14 Å of vacuum and a dipole correction. It was cut from the crystal's r²SCAN+rVV10 structure (indexed on a cell of 4.584, 4.584 and 2.951 Å at 90.0°, 90.0° and 90.0°), with a face of 4.584 × 4.584 Å at 90.0°. Energies are on a 2×2 k-mesh that is shifted off Γ. Levels are on a 4×4 one with Γ, which can miss a band's edge, and so are HSE06's energies, as differences from r²SCAN+rVV10's. One-shot HSE06 is HSE06's energy and levels on r²SCAN+rVV10's orbitals, without self-consistency. There is no vibrational energy, substrate or electrode. The learned potential PET-MAD, with an electrostatic term of ours, relaxed 160 arrangements of a face on 1 cut between the layers of cations, with the inside held, and then 10 whole films. With its steps, r²SCAN+rVV10 relaxed 1 structure. No larger cell was searched, and no other phase unless the film fell into it. Every atom was free, with no symmetry. The other functionals' values are single points on that structure and on its crystal's. By our own marks, a film keeps its phase if at most a twentieth of its middle layers' bonds break, as few are new, and as vectors they lie within 0.35 Å of the crystal's on average. A bond that moves by over 1.2 Å counts as broken.", "known_errors": ["r²SCAN+rVV10's bare surface energies, as means over Wulff shapes, against 17 measured on oxides, nearly all by calorimetry on powders: 28% off on average (our mark is 25%), and 7 are too large in size; the changes between them are 79% off (mark 50%), and 37 of 49 go the right way. This missed our marks. The measurements disagree too: monoclinic ZrO2 has 3.45 J/m² by its heat of solution (Radha et al., 2009), and 1.93 by that of adsorbing water (Drazin and Castro, 2015).", "r²SCAN+rVV10's shifts of the outer atoms, against 18 from diffraction on TiO2, Al2O3, MgO and ZnO: 64% off on average (our mark is 40%), and 12 are too large in size; 16 of 18 have the right sign. This missed our marks.", "The crystals' ionisation energies in HSE06, one-shot or self-consistent, against 9 from photoemission on oxides and GaN: 7% off on average (our mark is 10%), and 3 are too large in size; the changes between them are 71% off (mark 50%), and 24 of 27 go the right way. This missed our marks.", "A search with twice the effort, from another seed, found a lower form, by over 0.02 J/m², in 0 of 40 bare films that keep their phase. The largest gain was 0.00 J/m², or 0% of their mean surface energy.", "The records give the forms so found, but a film with no such start may have missed as much.", "In PBEsol, Quantum ESPRESSO's energies for each area differ from VASP's by 1.1% on average, in 82 of our bare films.", "On average over the 83 of our bare TiO2 films that had both, one-shot HSE06 differs from self-consistent HSE06 by 1.2% in the energy for each area, -0.04 eV (-0.4%) in the ionisation energy and +0.40 eV (+10.1%) in the gap.", "All these functionals put the anatase, brookite and α-PbO₂-type crystals under rutile, but calorimetry has the first two 27 and 7 meV per cation over it (Ranade et al., 2002), so comparisons of TiO2's phases are biased against rutile."], "thickness_at_the_crystal's_density_nm": 1.03, "r²SCAN+rVV10_phase": "Of the 30 bonds that its middle has as cut, it has broken 0, and it has made 0 new. As vectors they lie 0.22 Å from the crystal's. The coordination there is 5.3. So it keeps its phase.", "energies": {"about": "The film's energy over that of its crystal, for the area of its two faces, so it's their mean.", "surface_energy_J_per_m2": {"r²SCAN+rVV10": 1.906, "r²SCAN": 1.679, "PBEsol": 1.554, "LDA": 1.818, "one-shot HSE06": 1.574, "HSE06": 1.589, "spread_as_percent_of_the_main_value": 18}, "the_compound's_usual_phase": "rutile (P4₂/mnm)", "the_film's_energy_over_that_phase's_crystal_meV_per_cation": {"r²SCAN+rVV10": 714.1, "r²SCAN": 629.3, "PBEsol": 582.1, "LDA": 681.2, "one-shot HSE06": 589.7, "HSE06": 595.6}}, "r²SCAN+rVV10_stress": {"about": "The film's stress beyond its crystal's, as the mean of its two faces. It's positive where a face would shrink, and x is along the cell's first axis.", "surface_stress_N_per_m": {"xx": 1.36, "yy": 1.36, "xy": 3.1}}, "levels_eV": {"the_top's_vacuum_over_the_bottom's": {"r²SCAN+rVV10": 0.0, "r²SCAN": 0.0, "PBEsol": 0.0, "LDA": 0.0, "HSE06": 0.0}, "about_the_edges": "Against the vacuum beside each face. The film's own edges are its last filled and first empty levels, wherever in the film they lie. The crystal's edges are those of the bulk, placed by the mean potential at the middle layers' cations, so they leave out surface states and confinement.", "the_film's_own_edges": {"r²SCAN+rVV10": {"top": {"ionisation_energy": 6.11, "electron_affinity": 3.94}, "bottom": {"ionisation_energy": 6.11, "electron_affinity": 3.95}, "gap": 2.17}, "one-shot HSE06": {"top": {"ionisation_energy": 6.81, "electron_affinity": 3.05}, "bottom": {"ionisation_energy": 6.81, "electron_affinity": 3.05}, "gap": 3.76}, "HSE06": {"top": {"ionisation_energy": 6.77, "electron_affinity": 3.42}, "bottom": {"ionisation_energy": 6.77, "electron_affinity": 3.42}, "gap": 3.35}}, "the_crystal's_edges": {"r²SCAN+rVV10": {"top": {"ionisation_energy": 5.72, "electron_affinity": 3.51}, "bottom": {"ionisation_energy": 5.72, "electron_affinity": 3.51}, "gap": 2.21}, "one-shot HSE06": {"top": {"ionisation_energy": 6.4, "electron_affinity": 2.59}, "bottom": {"ionisation_energy": 6.4, "electron_affinity": 2.59}, "gap": 3.81}, "HSE06": {"top": {"ionisation_energy": 6.33, "electron_affinity": 2.96}, "bottom": {"ionisation_energy": 6.33, "electron_affinity": 2.96}, "gap": 3.38}}}, "r²SCAN+rVV10_structure": {"about": "Coordinations are Hoppe's effective ones, with their weighted bond lengths. An anion's charge is Bader's, with its hydrogens'. A face's anions are those down to 1.2 Å under its outer layer of cations.", "space_group_within_0.05_A": "Amm2", "its_cut_leaves_two_like_faces": true, "the_crystal": {"coordination": 6.0, "bond_A": 1.954, "bader_charge_e": 2.37, "anions": ["4 O on 3 cations at 1.95 Å, -1.18 e"]}, "layers_of_cations_from_the_top": {"coordination": [3.9, 5.3, 5.4, 5.3, 5.4, 5.3, 3.9], "bond_A": [1.825, 1.951, 1.924, 1.938, 1.924, 1.951, 1.825], "bader_charge_e": [2.22, 2.34, 2.32, 2.34, 2.32, 2.34, 2.22]}, "spacings_between_them_A": [0.946, 1.847, 1.397, 1.397, 1.847, 0.946], "their_changes_from_the_crystal's_percent": [-35.9, 25.2, -5.3, -5.3, 25.2, -35.9], "each_face's_anions_and_any_foreign_ones_inside": {"top": ["2 O on 2 cations at 1.87 Å, -1.14 e"], "bottom": ["2 O on 2 cations at 1.87 Å, -1.14 e"]}, "cell_A": [[4.584, 0.0, 0.0], [0.0, 4.584, 0.0], [0.0, 0.0, 23.0]], "fractional_positions": {"O": "0.7079 0.7088 0.6957; 0.2813 0.2822 0.6948; 0.7958 0.1935 0.6285; 0.1927 0.7967 0.6285; 0.2986 0.2995 0.5662; 0.6908 0.6916 0.5656; 0.1926 0.8031 0.5000; 0.8021 0.1934 0.5000; 0.6907 0.6916 0.4344; 0.2985 0.2995 0.4338; 0.7956 0.1934 0.3715; 0.1925 0.7966 0.3715; 0.2811 0.2820 0.3052; 0.7078 0.7086 0.3043", "Ti": "0.9948 0.9956 0.6822; 0.4978 0.4987 0.6411; 0.0202 0.0211 0.5607; 0.5285 0.5294 0.5000; 0.0201 0.0210 0.4392; 0.4976 0.4985 0.3590; 0.9946 0.9955 0.3178"}}, "run_times": ["a crystal's r²SCAN+rVV10 relaxation in VASP, with steps from PET-MAD, 2 runs (6 atoms): 218 to 370 s each on 8 vCPUs (AMD EPYC, Intel Xeon).", "a search of the faces with the learned potential PET-MAD, 2 runs (21 atoms): 100 to 116 s each on 16 vCPUs (AMD EPYC).", "a film's r²SCAN+rVV10 relaxation in VASP, with steps from PET-MAD (21 atoms): 571 s on 8 vCPUs (AMD EPYC).", "a film's single points in VASP, in r²SCAN+rVV10, r²SCAN, PBEsol and the LDA, with Bader's charges by critic2 (21 atoms): 571 s on 8 vCPUs (AMD EPYC).", "a film's one-shot HSE06 single point in VASP, after one in r²SCAN+rVV10 (21 atoms): 498 s on 16 vCPUs (AMD EPYC).", "a film's HSE06 single point in VASP, after one in r²SCAN+rVV10 (21 atoms): 5,350 s on 32 vCPUs (AMD EPYC).", "a crystal's single points in VASP, in r²SCAN+rVV10, r²SCAN, PBEsol and the LDA, with Bader's charges by critic2, 2 runs (6 atoms): 127 to 170 s each on 8 vCPUs (AMD EPYC).", "a crystal's one-shot HSE06 single point in VASP, after one in r²SCAN+rVV10 (6 atoms): 351 s on 8 vCPUs (AMD EPYC).", "a crystal's HSE06 single point in VASP, after one in r²SCAN+rVV10 (6 atoms): 2,179 s on 32 vCPUs (AMD EPYC).", "a crystal's r²SCAN+rVV10 relaxation in VASP, with steps from PET-MAD, 2 runs (12 to 24 atoms): 394 to 976 s each on 16 vCPUs (AMD EPYC, Intel Xeon)."]}